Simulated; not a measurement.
{"formula": "Ag2HgSnSe4", "space_group": "Pmn2_1", "property": "dilute substitutional solute", "of": {"solute": "C", "on_the_site_of": "Se"}, "method": {"name": "r²SCAN+rVV10 supercell, relaxed in a fixed cell and corrected for its strain", "program": "dft", "known_error": "In pure non-magnetic metals, plain r²SCAN missed 22 measured heats of solution by 0.13 eV on average and up to 0.5, 32 changes of volume by 0.6 Å³ and up to 3.8, with transition metals' the worst, and 18 bindings with a vacancy by 0.07 eV and up to 0.2, and all three heats at saturation were 0.3 to 0.7 eV too high; no compound was checked."}, "notes": ["One atom of C took the place of one of Se in a supercell of 48 atoms that repeats every 10.3 Å, and the atoms were relaxed in the fixed cell. Each of three unlike sites was calculated.", "An element's sites are numbered in the order in which the structure lists them.", "The values leave out spin–orbit coupling.", "The remaining notes are on the crystal's structure and ground state.", "r²SCAN+rVV10 puts Cu's and Ag's filled d levels too high, so such a compound's gap is typically 0.6 to 1.1 eV too narrow, and can close."], "caution": "Some of these results are doubtful; see the notes after them.", "values": {"replaces": "Se", "site": ["Se", "2a", 0, 0.6828, 0.3408], "heat_of_solution_from_its_element_eV": 4.11, "chemical_potential_of_the_replaced_atom_for_that_heat_from_its_element_eV": -0.19, "heat_of_solution_at_saturation_eV": 4.11, "change_of_volume_Å3_per_solute_atom": -32.3}, "structure": {"cell": {"a": 8.386, "b": 7.45, "c": 7.073}, "sites": [["Ag", "4b", 0.2438, 0.1794, 0], ["Hg", "2a", 0, 0.3518, 0.4695], ["Sn", "2a", 0, 0.6678, 0.9791], ["Se", "2a", 0, 0.3489, 0.8529], ["Se", "2a", 0, 0.6828, 0.3408], ["Se", "4b", 0.2554, 0.1562, 0.3665]], "relaxed_in": "r²SCAN+rVV10", "starting_structure": "a measured one from the Crystallography Open Database"}, "ground_state": {"method": "r²SCAN+rVV10", "program": "dft", "energy_above_hull_meV_per_atom": 14, "magnetic_order": "none"}, "notes_on_the_results": {"notes": ["Its heat of solution on Se2 is 4.11 eV, counted from graphite (space group P6_3/mmc). That is for the growth of the host that favours the solute most, with a chemical potential, counted from the element at 0 K, of −0.19 eV for Se, in equilibrium with solid SnSe₂ from the Materials Project, solid Ag₈SnSe₆ from the Materials Project and solid AgSnSe₂ from the Materials Project. The heat would be 4.20 eV on Se1 and 4.51 eV on Se3. None of the compounds of C that were calculated would form first in that growth, so the heat at saturation is the same. The higher the heat at saturation, the less dissolves there. The other elements' sites weren't calculated, and may be cheaper.", "With the C on Se2, relaxing moves the nearest atoms: 1 Sn by 0.16 Å inwards; 1 Hg by 0.35 Å inwards; 2 Ag by 0.74 Å inwards. The C ends 0.30 Å off the site, and as nearest neighbours has 2 Ag at 2.11 Å, 1 Hg at 2.15 Å and 1 Sn at 2.16 Å. By the cell's stress and the host's bulk modulus, each atom of C would shrink the crystal by 32.3 Å³, or 117% of a mean atom's volume. For the fixed cell's strain, 0.09 eV has been taken off its energy there. For a large misfit, larger cells changed the heats by up to 0.2 eV in our three tests, and may change them by more. This state has no moments, and no run started with one on the solute.", "On Se1 the C would change the volume by −30.9 Å³, and has 2 Ag at 2.10 Å, 1 Sn at 2.15 Å and 1 Hg at 2.16 Å. On Se3 it would change the volume by −31.0 Å³, and has 1 Hg at 2.11 Å, 2 Ag at 2.12 Å and 1 Sn at 2.14 Å.", "No site between the atoms was calculated. Each cell was relaxed again after the C had been pushed 0.3 Å off its place, so that no symmetry could hold it. That gained no more than 0.02 eV. A lower form may still have been missed. Zero-point motion and the entropy of vibrations are left out.", "Only the neutral solute was calculated. The host's bands only touch or overlap slightly, so the real crystal may have a gap, and a charged solute may then cost less."]}, "run_times": {"this_property": ["Choice of a supercell: 2 s on 16 vCPUs (Intel Xeon).", "r²SCAN+rVV10 single point (16 atoms, 360 k-points): 2.1 min on 16 vCPUs (AMD EPYC).", "r²SCAN+rVV10 single point, 9 runs: from 1.7 min (16 atoms, 360 k-points) to 4.7 min (48 atoms, 120 k-points) on 16 vCPUs (AMD EPYC), summing to 29 min.", "r²SCAN+rVV10 relaxation in a fixed cell, 9 runs (48 atoms, 18 k-points): from 1.7 min (6 steps) to 3.8 min (15 steps) on 16 vCPUs (AMD EPYC), summing to 20 min.", "Together these used 13 vCPU-hours.", "Its runs, timed or not, include those on the perfect crystal, but not any shared ones behind its elements' energies and its competing phases."]}}